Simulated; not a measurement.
{"formula": "Nb5ZnSb2", "space_group": "I4/mcm", "property": "orbital make-up of the electronic states", "method": {"name": "r²SCAN, with Löwdin's projections of the states", "program": "our DFT code", "known_error": "In our tests on 61 crystals, our DFT code and VASP agreed within 0.05 eV on a centre and 1 point on a share nine times in ten, but another choice of orbitals often changes a share by 10 to 60% of itself, and typically moves a centre by 0.1 eV, or by 0.3 for an early metal's d and 0.7 for a metal's p."}, "notes": ["Our DFT code projects the states on free atoms' orbitals, made orthogonal by Löwdin's method, and our own script averages over energy, so counts and shares are approximate.", "A shell's centre is the mean energy of the middle 80% of its filled states, over all its element's atoms, and its marks are the means around their 10% and 90% points. Its count includes its share of the bonds, so a formally empty shell has one too.", "In our tests against measurement (in arXiv:1505.05245 and arXiv:2007.11150), r²SCAN put the d states of Zn and Cd 1.6 to 3.2 eV too high.", "Energies are from the Fermi level, and states are counted down to −17 eV. A shell may have gaps between its marks, so its centre is a mean and needn't be a level. Weight in a distant band can pull a mark far out, and the centre too.", "Densities of states are of both spins, and are converged to about 5%, except beside narrow peaks and in dips. Those at the Fermi level are averaged over about 0.1 eV, so beside a steep edge they take in its tail.", "The rest of the states lies in shells that aren't named, such as most elements' outer s, or in no orbital, as between the atoms. Most metals' empty p shells aren't projected on, so their neighbours' counts and shares take in part of that weight.", "These states are calculated without spin–orbit coupling, which would split Sb 5p."], "values": {"filled_shells": {"Nb 4d": {"electrons_per_atom": 4.5, "centre_eV": -2.13, "lower_mark_eV": -5.4, "upper_mark_eV": -0.5}, "Zn 3d": {"electrons_per_atom": 9.9, "centre_eV": -7.11, "lower_mark_eV": -7.5, "upper_mark_eV": -6.8}, "Sb 5s": {"electrons_per_atom": 1.4, "centre_eV": -10.77, "lower_mark_eV": -11.5, "upper_mark_eV": -7.8}, "Sb 5p": {"electrons_per_atom": 3.4, "centre_eV": -4.28, "lower_mark_eV": -5.9, "upper_mark_eV": -2.1}}, "states_at_the_fermi_level_per_eV_per_atom": 0.62, "mean_states_per_eV_per_atom_in_ranges_from_the_fermi_level": {"−1.5 to 0 eV": 0.82, "−0.3 to 0 eV": 0.69, "0 to 0.3 eV": 0.44, "0 to 1.5 eV": 0.67}, "shares_at_the_fermi_level_percent": {"Nb 4d": 82, "Sb 5p": 5, "Sb 5s": 1, "Zn 3d": 1, "the rest": 11}, "states_at_the_fermi_level_per_eV_per_atom_of_its_element": {"Nb 4d": 0.82, "Zn 3d": 0.025, "Sb 5s": 0.014, "Sb 5p": 0.13}}, "structure": {"cell": {"a": 10.584, "c": 5.195}, "sites": [["Nb", "4b", 0, 0.5, 0.25], ["Nb", "16k", 0.0727, 0.2188, 0], ["Zn", "4a", 0, 0, 0.25], ["Sb", "8h", 0.1678, 0.6678, 0]], "relaxed_in": "r²SCAN", "starting_structure": "a calculated one, made by putting other elements into a structure from the Materials Project or the Crystallography Open Database and relaxing it with the learned potential PET-OMat"}, "ground_state": {"method": "r²SCAN", "program": "our DFT code", "energy_above_hull_meV_per_atom": 48, "magnetic_order": "none"}, "notes_on_the_results": {"notes": ["Within 1.5 eV of the Fermi level the density of states, per eV and atom and averaged over about 0.1 eV, is highest (1.44) at −1.25 eV. It stays above half of that from −2.18 to −1.02 eV, which reaches beyond those 1.5 eV. Within 1.5 eV of the Fermi level it is lowest (0.41) at +0.15 eV."]}, "run_times": {"this_property": ["Our DFT code, r²SCAN single point with density of states (16 atoms, 8×8×8 k-mesh, 14×14×14 k-mesh for the density of states): 1.7 min on 16 vCPUs (Intel Xeon)."]}}